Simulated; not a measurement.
{"film": "amorphous InGaZnO₄ of low density (4.75 g/cm³)", "defect": "one H in an oxygen vacancy", "method": "Plane-wave PAW DFT in VASP 6.6.1, with the potentials In_d, Ga_d_GW, Zn, O and H, at 450 eV, in a periodic amorphous cell of about 72 metal atoms, made self-consistent at the one k-point (¼, ¼, ¼). Each run begins with a rough one in PBEsol, which in a charged cell gives a BRMIX warning, as it starts from neutral atoms. Every run is a single point at a structure that r²SCAN relaxed in our DFT code, in a cell that a learned potential had quenched. A defect's structure is a minimum from a search about one site. It needn't be the lowest there, nor its charge the stable one. The cell has one defect for about 100 O, and a uniform background cancels any charge. Its O are matched to the perfect film's by the least movement, which also names any vacant site, and a distance from the defect is from the nearest of that site and its H. r²SCAN and LAK are meta-GGAs, and HSE06 is a screened hybrid. A quadrupole coupling, as NMR sees it, is C_Q = eQV_zz/h, where V_zz is the largest principal value in size of the electric field gradient at the nucleus, with the atoms at rest and no spin. η is that tensor's asymmetry, from 0 to 1, and near 1 the sign of C_Q means little. Q is 2.85783 for ²H, −25.58 for ¹⁷O, 772 for ¹¹⁵In, 107 for ⁷¹Ga and 122 for ⁶⁷Zn, in mb (Pyykkö, Mol. Phys. 116, 1328, 2018), the last good to 8%. The cores are frozen, so their polarisation is left out. The atoms described are any H, any hydroxyl's O, the nearest metal to any H on metal and, where electrons are trapped, the nearby metal or pair of metals whose spheres gain most s electrons in r²SCAN. Beside an H, those must also match the metals that hold the electrons in our DFT code. If that leaves no O or no metal, the most changed one is added, which is that within 4 Å whose 1s level the defect moves most, up or down. In, Ga and Zn count as bonded to O within 2.65, 2.35 and 2.5 Å, and to H within 2.45, 2.2 and 2.25, and H to O within 1.3.", "film's_making": "The film is modelled by 8 cubic, periodic and stoichiometric cells of 168 atoms, with no surface and no hydrogen of their own. A learned potential cooled each from a melt, at 10 K/ps from 1,900 to 700 K, in a swollen box that it then released, which left it less dense, with wider voids. r²SCAN relaxed the cells to zero pressure, though a cube keeps a shear stress of about 1 GPa, and aged them: it put a vacancy (neutral, and +2) or a proton at each O, or a hydride beside each metal atom, relaxed, undid that and relaxed again, and kept any form that was over 0.04 eV lower with no O–O or metal–metal bond. A wider search can still find lower ones. A sputtered or ALD film isn't made so, and its structure may differ.", "known_errors": "Against PySCF's r²SCAN with all electrons in 11 small molecules, the gradients at In, Ga and Zn were on average 10 to 12% too small with the usual potentials, and 2 to 4% with semicore ones, which free the next s and p shells. With either they were about 4% too small at O, and 3% too large at H. In four cells of amorphous InGaZnO₄, semicore potentials raised In's by 10%, Ga's by 9% and Zn's by 4%. No value here is corrected for that. In five defects' cells with the usual potentials, a cutoff of 600 eV or four k-points moved an element's in r²SCAN by under 1% on average. No larger cell was tried, and no second code has repeated a film.", "lab_check": "Against seven measured couplings of Zn, Ga and O in crystalline oxides and hydroxides, r²SCAN's median miss was 20%, which misses our bar of 15%, LAK's 20% and HSE06's 18%. r²SCAN's were 20 to 26% too small at three Ga, 43% at the one Zn, and up to 17% too large at three O. With semicore potentials, which we tried afterwards, its median miss was 18%. We found none at In or H, or in a film.", "series": "Quadrupole couplings: single H atoms in oxygen vacancies in amorphous InGaZnO₄ of low density (4.75 g/cm³)", "cell": {"name": "cell 5, site 150", "atoms_with_no_defect": "In24 Ga24 Zn24 O96", "side_Å": 13.77, "film's_density_g/cm³": 4.75}, "charge": "+1", "hydrogen_is": "H on metal", "metals_about_the_vacant_site_in_the_perfect_film": "In2Ga", "atoms_within_4_Å_of_the_defect_or_described_below,_by_their_numbers_in_this_cell,_xyz_in_Å": "the vacant site: 0.35 0.02 0.05; H 167: 0.00 0.00 0.00; Ga 28: -0.14 0.91 -1.36; In 23: -0.13 -1.71 0.96; In 17: 2.60 -0.41 -0.58; O 133: 1.22 -0.07 -2.29; O 146: 1.99 -1.70 0.95; O 86: -0.75 -0.55 2.58; O 78: -1.89 0.92 -1.83; O 164: -0.76 2.39 1.31; O 135: 0.62 2.56 -1.29; O 132: -1.26 -2.78 -0.42; O 157: 3.19 1.40 -0.12; Ga 34: -1.16 1.23 2.73; Zn 62: 2.47 2.95 -1.22; Ga 27: 3.13 2.34 1.43; O 95: 3.27 -2.00 -1.64; O 80: 0.14 -3.12 2.50", "nuclei": [{"nucleus": "²H of atom 167", "is": "an H on metal", "neighbours_(and_how_many_O_each_metal_has)": "Ga at 1.65 Å (3 O), In at 1.97 Å (4 O); nearest O at 2.59 and 2.74 Å", "C_Q_MHz": {"r²SCAN": 0.082, "LAK": 0.085, "HSE06": 0.084}, "η": {"r²SCAN": 0.03, "LAK": 0.03, "HSE06": 0.03}}, {"nucleus": "¹⁷O of atom 133", "is": "the most changed O within 4 Å", "neighbours_(and_how_many_O_each_metal_has)": "Ga at 1.92 Å (3 O), Zn at 2.09 Å (4 O), In at 2.22 Å (4 O), In at 2.25 Å (5 O)", "from_the_defect_Å": 2.49, "in_the_perfect_film": "Ga at 1.90 Å (4 O), Zn at 1.97 Å (4 O), In at 2.16 Å (5 O), In at 2.42 Å (5 O)", "moved_from_there_Å": 0.23, "in_the_perfect_film_in_r²SCAN": {"C_Q_MHz": -3.11, "η": 0.81}, "C_Q_MHz": {"r²SCAN": 3.26, "LAK": 2.95, "HSE06": 3.47}, "η": {"r²SCAN": 0.59, "LAK": 0.61, "HSE06": 0.57}}, {"nucleus": "⁷¹Ga of atom 28", "is": "the nearest metal to an H on metal", "neighbours": "O at 1.81, 1.82 and 1.92 Å; H at 1.65 Å; nearest metal In at 3.14 Å", "from_the_defect_Å": 1.65, "in_the_perfect_film": "O at 1.81, 1.82, 1.83 and 1.90 Å; nearest metal In at 3.00 Å", "moved_from_there_Å": 0.1, "in_the_perfect_film_in_r²SCAN": {"C_Q_MHz": 18.8, "η": 0.33}, "C_Q_MHz": {"r²SCAN": 22.1, "LAK": 22.1, "HSE06": 23.0}, "η": {"r²SCAN": 0.47, "LAK": 0.48, "HSE06": 0.5}}], "other_atoms_within_4_Å": {"columns": "the atom (and its neighbours), its distance from the defect in Å, C_Q in MHz in the perfect film in r²SCAN, the same here in r²SCAN, LAK and HSE06, and η here in r²SCAN", "rows": ["In 23 (4 O and 1 H, was 5 O) 1.97 180 -94 -93 -103 0.67", "In 17 (4 O, was 5 O) 2.37 287 -413 -407 -436 0.82", "O 146 (In2Zn2) 2.55 -2.57 3.70 3.34 3.93 0.44", "O 86 (In2Ga) 2.74 5.26 5.54 4.97 5.84 0.30", "O 78 (Ga2Zn) 2.79 5.29 5.44 5.09 5.59 0.59", "O 164 (Ga2Zn) 2.83 5.13 -4.76 -4.52 -4.95 0.93", "O 135 (GaZn2) 2.88 4.63 4.55 4.34 4.67 0.81", "O 132 (In2Zn) 3.08 5.34 5.42 5.01 5.60 0.53", "O 157 (InGaZn) 3.17 4.60 4.98 4.63 5.11 0.89", "Ga 34 (4 O) 3.21 15.0 12.2 12.1 12.5 0.45", "Zn 62 (4 O) 3.83 -26.1 -27.4 -27.6 -29.0 0.59", "Ga 27 (4 O) 3.88 -22.9 22.1 22.1 23.0 0.80", "O 95 (In2Zn) 3.94 4.31 4.31 4.07 4.45 0.52", "O 80 (In3Zn) 4.00 -1.05 0.68 0.67 0.67 0.57"]}, "run_times": ["r²SCAN ground state, with core levels and field gradients, in VASP, 2 runs (168 atoms): 758 to 830 s each on 16 vCPUs (AMD EPYC, Intel Xeon).", "LAK ground state, with core levels and field gradients, in VASP (168 atoms): 890 s on 16 vCPUs (AMD EPYC).", "HSE06 ground state, with core levels and field gradients, in VASP (168 atoms): 3,838 s on 16 vCPUs (AMD EPYC)."]}